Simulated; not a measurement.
{"step": "CH2CHCC* → CHCHCC* + H*", "face": "CoAl(110)", "about": "Part of a network of reactions for the thermal atomic layer deposition of CoAl on itself. The slab was cut from the crystal at rev-vdW-DF2's lattice (a = 2.839 Å), and is 6.2 Å thick, with its lowest 50% of atoms held and Al and Co outermost. It's the face that NiAl and RhAl have lowest in rev-vdW-DF2, and its surface energy is 5% above that of CoAl's own lowest, (210), at the middle of the film's range of chemical potentials. In rev-vdW-DF2's tests of this slab with Cl, CO and an adatom, a finer k-mesh than the energies' moved an energy of adsorption by up to 0.02 eV (0.8%), a wider cell (where the site was the same) by 0.006 eV (0.3%), and more held layers by 0.04 eV (1.9%), where the percentages are of those energies' mean size. The clean slab has no moment in rev-vdW-DF2, but r²SCAN+rVV10 has a magnetic state that is 41 meV an atom lower, which isn't used.", "method": "Plane-wave PAW DFT in our DFT code. rev-vdW-DF2 made the structures and vibrations, from starts that learned potentials proposed, and r²SCAN+rVV10, optB88-vdW and RPBE are single points on those structures. optB88-vdW is close kin to rev-vdW-DF2, so their agreement shows little, and RPBE has no dispersion, so it binds large fragments too weakly. A star marks what is adsorbed. Each fragment is alone in its cell on a clean face, where a film that grows is crowded and rough. Energies are electronic, with no zero-point energy unless they say so. The slab is Al32Co32, with its lowest 32 atoms held, in a cell of 0.91 nm² by 22.5 Å, with a dipole correction. Its k-mesh is 2×2 shifted for structures and 3×3 shifted for energies, which are extrapolated from a Gaussian smearing of 0.2 eV. Each energy had a search for lower electronic states. rev-vdW-DF2's also tested for a magnet, and the other methods have spin only where it found one. Wavenumbers are with the slab held still, so by the reduced mass the stretch of a bond to one of its atoms is too low, by up to about half where that atom is much the lighter. Reactants and products are each at their lowest found, and apart, from runs that aren't among those timed here. Atoms count as bonded within 1.22 times the sum of their covalent radii plus 0.1 Å, and hollows of different stacking aren't told apart.", "search": "The learned potential PET-MAD began 18 scans and 40 guesses with the bonds half made, and refined the lowest, which it also tried at 24 other places. Another learned potential climbed from 32 copies of the lowest tops. DFT tried 3 of the lowest paths, and a lower one may exist. Moves between sites and conformers are taken to be faster than the step. One calculator jumped between all these structures, which is the likely cause of any warning on its trajectory's energy.", "known_errors": ["Against 15 barriers of small molecules on Ru, Rh, Ir and NiAl, derived from measurements (three are those of functionals that match molecular beams, one of them RPBE), the mean absolute error was 0.41 eV (46% of the mean size) in rev-vdW-DF2, 0.50 (55%) in r²SCAN+rVV10, 0.35 (39%) in optB88-vdW and 0.16 (18%) in RPBE. On average rev-vdW-DF2 put the 7 from the gas 0.56 eV (77%) too low, the 5 splittings on the surface 0.29 eV (31%) too low and the 3 recombinations 0.28 eV (22%) too high. In rev-vdW-DF2, 29 differences between them of over 0.2 eV (0.87 on average) were 58% off, and 86% had the right sign. So rev-vdW-DF2 missed our pass mark (0.2 eV and 25%, with differences under 50% off and 85% right in sign). RPBE met it. Trends between faces are barely tested. No measured case had a halogen, a precursor or a large ligand, or was on Mo or a silicide.", "A random 162 steps were searched again on PET-MAD alone, about three times as hard and from another seed. In rev-vdW-DF2 its top was over 0.1 eV lower (about 14% of a typical barrier) in 24, and that much higher in 11. Only 10 of the lower ones were converged saddles that lead to the products, and those were at most 0.5 eV lower.", "As a test of the program alone, VASP made r²SCAN+rVV10 single points on the same structures for 1099 steps of smaller fragments without spin. Its barriers differed from our DFT code's by a mean 0.004 eV (0.6% of their mean size), and by at most 0.03."], "outcome": "The top is a saddle that was converged on DFT's forces, with a negative curvature along its mode. DFT relaxations from its two sides gave the structures before and after it. Those could stop at 0.05 eV/Å, so either may be a shelf and no true minimum.", "top_above_the_reactants_eV": {"rev-vdW-DF2": 0.2, "r²SCAN+rVV10": 0.18, "optB88-vdW": 0.21, "RPBE": 0.23, "range": "0.05 eV, 24% of their mean size (0.03 eV without RPBE)"}, "reaction_energy_eV": {"rev-vdW-DF2": -0.42, "r²SCAN+rVV10": -0.43, "optB88-vdW": -0.41, "RPBE": -0.38, "range": "0.05 eV, 12% of their mean size (0.02 eV without RPBE)", "signs": "agree"}, "rates": {"about": "By transition-state theory, at kT/h over the highest in free energy of the top and the two sides, with no tunnelling, diffusion or count of equivalent paths. Where two fragments meet, a constant is per site, and is to be multiplied by both coverages. The adsorbate's atoms vibrate harmonically on a rigid slab, with imaginary modes and those under 50 cm⁻¹ raised to that, which understates the entropy of what is loosely bound.", "°C": [200, 300, 400], "forward": {"rev-vdW-DF2_zero_point_change_to_the_top_eV": -0.1, "rev-vdW-DF2_prefactor_over_the_top_at_300_°C_per_s": "9.4e+12", "log10_rate_constant_per_s": {"rev-vdW-DF2": [11.9, 12.1, 12.3], "r²SCAN+rVV10": [12.1, 12.3, 12.5], "optB88-vdW": [11.7, 12.0, 12.2], "RPBE": [11.5, 11.8, 12.1], "range": [0.6, 0.5, 0.4], "range_without_RPBE": [0.4, 0.3, 0.3]}}, "backward": {"rev-vdW-DF2_zero_point_change_to_the_top_eV": 0.0, "rev-vdW-DF2_prefactor_over_the_top_at_300_°C_per_s": "5.8e+12", "log10_rate_constant_per_s": {"rev-vdW-DF2": [6.2, 7.4, 8.2], "r²SCAN+rVV10": [6.2, 7.4, 8.2], "optB88-vdW": [6.1, 7.3, 8.1], "RPBE": [6.2, 7.4, 8.2], "range": [0.1, 0.1, 0.1], "range_without_RPBE": [0.1, 0.1, 0.1]}}}, "in_rev-vdW-DF2": {"apart": {"CH2CHCC*": "C to 1 Al and 2 Co; C to 1 Co; C to 1 Al and 1 Co; H to 1 Co", "CHCHCC*": "C to 1 Al and 2 Co; C to 1 Co; C to 1 Al and 1 Co", "H*": "H to 2 Co"}, "along_the_path": {"before": {"eV_against_the_top_on_the_structures_mesh": -0.2, "parting_C5–H7_Å": 1.19, "bonded": "C to 1 Al and 2 Co; C to 1 Co; C to 1 Al and 1 Co; H to 1 Co"}, "top": {"eV_against_the_top_on_the_structures_mesh": 0.0, "parting_C5–H7_Å": 1.65, "bonded": "C to 1 Al and 2 Co; C to 1 Co; C to 1 Al and 1 Co; H to 1 Co"}, "after": {"eV_against_the_top_on_the_structures_mesh": -0.47, "parting_C5–H7_Å": 2.49, "bonded": "C to 1 Al and 2 Co; C to 1 Co; C to 1 Al and 1 Co; H to 1 Al and 2 Co"}}, "at_the_top": {"bonds_to_the_slab_Å": {"C1–Co(s)": [1.84, 2.03], "C1–Al(s)": [2.21], "C2–Co(s)": [1.95], "C5–Co(s)": [1.98], "C5–Al(s)": [2.3], "H7–Co(s)": [1.51]}, "own_bonds_Å": {"C1–C2": 1.32, "C2–C3": 1.41, "C3–H4": 1.1, "C3–C5": 1.4, "C5–H6": 1.1}, "bader_charge_e": -1.58, "bader_charges_e": {"C1": -0.7, "C2": -0.4, "C3": 0.01, "H4": 0.06, "C5": -0.44, "H6": 0.03, "H7": -0.14}, "work_function_eV": {"clean": 5.0, "with_it": 4.56}, "d_band_centre_of_the_bonded_atoms_when_clean_eV": -0.72, "largest_move_of_a_slab_atom_Å": 0.22, "wavenumbers_cm-1": "672i 122 223 248 332 374 399 417 444 490 673 773 926 941 1128 1254 1352 1647 1847 2997 3023", "structure_Å": "C1 0.00 0.00 1.19; C2 -0.88 -0.89 1.61; C3 -1.83 -1.62 2.35; H4 -2.06 -1.34 3.39; C5 -2.53 -2.68 1.75; H6 -3.27 -3.15 2.41; H7 -1.61 -3.98 1.31; Al(s) -1.50 1.08 -0.02; Co(s) 0.97 0.91 -0.07; Co(s) -0.49 -1.35 -0.25; Al(s) -3.11 -1.26 0.03; Co(s) -2.20 -3.53 -0.01"}}, "run_times": ["a search for a fragment's poses with the learned potential PET-MAD (71 atoms): 432 s on 16 vCPUs (AMD EPYC).", "a search for a step's saddles with the learned potential PET-MAD (71 atoms): 531 s on 16 vCPUs (AMD EPYC).", "rev-vdW-DF2 search for a saddle and its ends in our DFT code, with the learned potential PET-MAD choosing the steps (71 atoms): 605 s on 16 vCPUs (AMD EPYC).", "rev-vdW-DF2 relaxation of a slab in our DFT code (64 atoms): 17 s on 16 vCPUs (AMD EPYC).", "rev-vdW-DF2 single point on a slab in our DFT code, with a search for lower electronic states, 3 runs (64 to 71 atoms): 11 to 534 s each on 16 vCPUs (AMD EPYC).", "r²SCAN+rVV10 single point on a slab in our DFT code, with a search for lower electronic states, 2 runs (64 to 71 atoms): 62 to 115 s each on 16 vCPUs (AMD EPYC).", "optB88-vdW single point on a slab in our DFT code, with a search for lower electronic states, 2 runs (64 to 71 atoms): 23 to 48 s each on 16 vCPUs (AMD EPYC).", "RPBE single point on a slab in our DFT code, with a search for lower electronic states, 2 runs (64 to 71 atoms): 15 to 34 s each on 16 vCPUs (AMD EPYC).", "searches for saddles and their ends with a learned potential, and not DFT (71 atoms): 17 s on one shared H100.", "rev-vdW-DF2 force constants of an adsorbate by finite differences in our DFT code, 2 runs (71 atoms): 218 to 321 s each on 16 vCPUs (AMD EPYC)."]}